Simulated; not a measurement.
{"formula": "LiMg2TcN4", "space_group": "Pmn2_1", "property": "spin–orbit splittings at the band edges", "method": {"name": "r²SCAN with spin–orbit coupling", "program": "dft", "known_error": "In our tests on 11 semiconductors with no atom heavier than tellurium, r²SCAN's split-off energies were typically 5% under the measured ones (in Carrier and Wei, arXiv:cond-mat/0403409), while its gaps are usually too narrow, and its spin splittings have had only one test against measurement (Sakano et al., arXiv:1205.3005)."}, "notes": ["The bands, and so the gap, were made self-consistent with spin–orbit coupling, with no atom moved.", "Coordinates of k are in the reciprocal axes of the conventional cell.", "The remaining notes are on the crystal's structure and ground state.", "The gap in r²SCAN is typically 20 to 30% too narrow, by our tests."], "structure": {"cell": {"a": 6.761, "b": 5.672, "c": 5.216}, "sites": [["Li", "2a", 0, 0.158, 0], ["Mg", "4b", 0.2468, 0.3242, 0.4978], ["Tc", "2a", 0, 0.8261, 0.489], ["N", "2a", 0, 0.129, 0.5933], ["N", "2a", 0, 0.8184, 0.1459], ["N", "4b", 0.2206, 0.6778, 0.5984]], "relaxed_in": "r²SCAN", "starting_structure": "a calculated one from the Alexandria database"}, "values": {"r²SCAN_gap_without_the_coupling_eV": 2.45, "r²SCAN_gap_with_the_coupling_eV": 2.44, "valence_top_at": "zone-boundary point k = (0.5, 0, 0.5)", "conduction_bottom_at": "zone-boundary point k = (0.5, 0.5, 0.5)", "valence_spin_splitting_meV": 0, "valence_spin_splitting_coefficient_α_eV_Å": "under 0.05", "conduction_spin_splitting_meV": 0, "conduction_spin_splitting_coefficient_α_eV_Å": "under 0.05"}, "ground_state": {"method": "r²SCAN", "program": "dft", "energy_above_hull_meV_per_atom": 0, "magnetic_order": "none"}, "notes_on_the_results": {"notes": ["Without the coupling, neither edge is a threefold level that lies clear of the other bands, so no split-off energy is given.", "Spins at the valence edge: the band's two branches lie within 1 meV of each other. Near the zone-boundary point k = (0.5, 0, 0.5) they have no splitting that is linear in k, or one with a coefficient under 0.05 eV Å. The fit gives about 0.010, which is too small to be resolved here.", "Spins at the conduction edge: the band's two branches lie within 1 meV of each other. Near the zone-boundary point k = (0.5, 0.5, 0.5) they have no splitting that is linear in k, or one with a coefficient under 0.05 eV Å. The fit gives about 0.026, which is too small to be resolved here."]}, "run_times": {"this_property": ["r²SCAN+SOC single point with band energies (16 atoms, 48 k-points, with a search for the band edges over many further k-points): 60 s on 16 vCPUs (Intel Xeon)."]}}